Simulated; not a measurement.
{"step": "HI* → H* + I*", "covered_by": "acac*, 3 in the cell, or 1.9 a nm²", "abbreviations": {"acac": "acetylacetonate, C5H7O2"}, "face": "Rh(111)", "about": "Part of a network of reactions for the thermal atomic layer deposition of Rh on itself. The slab was cut from the crystal at rev-vdW-DF2's lattice (a = 3.811 Å), and is 6.6 Å thick, with its lowest 50% of atoms held. In rev-vdW-DF2's tests of this slab with Cl, CO and an adatom, a finer k-mesh than the energies' moved an energy of adsorption by up to 0.01 eV (0.6%), a wider cell (where the site was the same) by 0.04 eV (2.1%), and more held layers by 0.06 eV (3.0%), where the percentages are of those energies' mean size. The clean slab has no moment in rev-vdW-DF2, but r²SCAN+rVV10 has a magnetic state that is 3 meV an atom lower, which isn't used.", "method": "Plane-wave PAW DFT in our DFT code. rev-vdW-DF2 made the structures and vibrations, from starts that learned potentials proposed, and r²SCAN+rVV10, optB88-vdW and RPBE are single points on those structures. optB88-vdW is close kin to rev-vdW-DF2, so their agreement shows little. RPBE has no dispersion, so it binds large fragments too weakly, to the slab and to each other. A star marks what is adsorbed. Energies are electronic, with no zero-point energy unless they say so. PET-MAD ran with D3 dispersion. The slab is Rh100, with its lowest 50 atoms held, in a cell of 1.57 nm² by 25 Å, with a dipole correction. Its k-mesh is 2×2 shifted for structures and 3×3 for energies, which are extrapolated from a Gaussian smearing of 0.2 eV. Each energy had a search for lower electronic states. rev-vdW-DF2's also tested for a magnet, and the other methods have spin only where it found one. In a bond or a structure the slab's atoms are marked (s) and the layer's (l), and z is from the slab's highest atom under the layer alone. Atoms count as bonded within 1.22 times the sum of their covalent radii plus 0.1 Å, and hollows of different stacking aren't told apart. Wavenumbers are with the slab held still, so by the reduced mass the stretch of a bond to one of its atoms is too low, by up to about half where that atom is much the lighter. The layer is held still too, so the stretch of a heavy atom's bond to one of its light atoms can be several times too low. The layer's copies are spectators, and whatever the equation names is added to them. Every structure has that same count, which stay whole on the slab but are arranged anew, and its energy is taken against the layer alone, as its own search arranged it, which needn't be the lowest way. What is added can squeeze the spectators into the rest of a small cell, which can cost more than on a wide face at this coverage. Only a metal atom that is added, bare or in a complex, may bond to spectators, and not if one of its ligands is their like. Any other bond to one counts as another species, and so as another step. Whether such a layer would form, or last at a process's temperature, isn't tested here. Each reactant and product is at its lowest found, in a cell of its own with the whole layer.", "the_layer_alone_in_rev-vdW-DF2": {"copies_by_their_bonds": {"C to 1 Rh (×3); O to 1 Rh; O to 2 Rh": 3}}, "search": "The learned potential PET-MAD began 18 scans and 40 guesses with the bonds half made, tried tops in 80 further arrangements of the spectators, and refined the lowest. DFT tried 2 of its lowest paths, and a lower one may exist. Moves between sites, of the spectators too, are taken to be faster than the step.", "known_errors": ["Against 15 barriers of small molecules on Ru, Rh, Ir and NiAl, derived from measurements (three are those of functionals that match molecular beams, one of them RPBE), the mean absolute error was 0.41 eV (46% of the mean size) in rev-vdW-DF2, 0.50 (55%) in r²SCAN+rVV10, 0.35 (39%) in optB88-vdW and 0.16 (18%) in RPBE. On average rev-vdW-DF2 put the 7 from the gas 0.56 eV (77%) too low, the 5 splittings on the surface 0.29 eV (31%) too low and the 3 recombinations 0.28 eV (22%) too high. In rev-vdW-DF2, 29 differences between them of over 0.2 eV (0.87 on average) were 58% off, and 86% had the right sign. So rev-vdW-DF2 missed our pass mark (0.2 eV and 25%, with differences under 50% off and 85% right in sign). RPBE met it. Trends between faces are barely tested. No measured case had a halogen, a precursor or a large ligand, or was on Mo or a silicide.", "That check is of clean faces. Among spectators only two values were checked, water's binding among O on Ru and CO's barrier to burning among O on Rh (with 0.44 of a layer, against the measured 0.5), and the mean absolute error was 0.18 eV (20% of the mean size) in rev-vdW-DF2, 0.33 (37%) in r²SCAN+rVV10, 0.18 (21%) in optB88-vdW and 0.27 (30%) in RPBE. These are too few for a pass.", "A lower arrangement may exist. A fragment that is no step's reactant has seldom had such a start.", "Of 161 random states and tops on covered faces, a search twice as long from another seed found one lower by over 0.1 eV for 29 (18%), by 1.12 eV at most, and only a higher one for 25. It found one for 1 of the 2 that had none.", "In 14 random cases with no spin in the narrower cells, VASP's r²SCAN+rVV10 gave the saddles' heights over their two ends within 0.008 eV of this program's on average (1.0% of their mean size), and 0.04 eV at worst."], "outcome": "The top is a saddle that was converged on DFT's forces, with a negative curvature along its mode. DFT relaxations from its two sides gave the structures before and after it. Those could stop at 0.05 eV/Å, so either may be a shelf and no true minimum. The saddle's mode hardly changes the reacting I–H distance, so it's mainly another motion, such as a turn, a slide or an approach to the slab.", "top_above_the_reactants_eV": {"covered": {"rev-vdW-DF2": 0.04, "r²SCAN+rVV10": 0.04, "optB88-vdW": 0.05, "RPBE": 0.07, "range": "0.03 eV, of values near zero (0.01 eV without RPBE)"}}, "top_above_the_free_molecule_eV": {"covered": {"rev-vdW-DF2": -0.63, "r²SCAN+rVV10": -0.75, "optB88-vdW": -0.65, "RPBE": 0.22, "range": "0.97 eV, 172% of their mean size (0.12 eV without RPBE)", "signs": "differ, but only by RPBE's"}}, "top_above_the_products_eV": {"covered": {"rev-vdW-DF2": 2.04, "r²SCAN+rVV10": 2.28, "optB88-vdW": 1.96, "RPBE": 1.87, "range": "0.41 eV, 20% of their mean size (0.32 eV without RPBE)"}}, "reaction_energy_eV": {"covered": {"rev-vdW-DF2": -1.99, "r²SCAN+rVV10": -2.24, "optB88-vdW": -1.91, "RPBE": -1.8, "range": "0.44 eV, 22% of their mean size (0.33 eV without RPBE)", "signs": "agree"}, "clean": {"rev-vdW-DF2": -2.03, "r²SCAN+rVV10": -2.27, "optB88-vdW": -1.93, "RPBE": -1.83}}, "rates": {"about": "By transition-state theory, at kT/h over the highest in free energy of the top and the two sides, with no tunnelling, diffusion or count of equivalent paths. Where two fragments meet, a constant is per site, and is to be multiplied by both coverages. The adsorbate's atoms vibrate harmonically on a rigid slab, with imaginary modes and those under 50 cm⁻¹ raised to that, which understates the entropy of what is loosely bound. They leave out the layer's own vibrations and the entropy of its arrangements.", "°C": [200, 300, 400], "forward": {"rev-vdW-DF2_zero_point_change_to_the_top_eV": -0.02, "rev-vdW-DF2_prefactor_over_the_top_at_300_°C_per_s": "4.9e+12", "log10_rate_constant_per_s": {"rev-vdW-DF2": [12.4, 12.5, 12.6], "r²SCAN+rVV10": [12.5, 12.5, 12.6], "optB88-vdW": [12.4, 12.5, 12.5], "RPBE": [12.2, 12.3, 12.4], "range": [0.3, 0.2, 0.2], "range_without_RPBE": [0.1, 0.0, 0.1]}}, "backward": {"rev-vdW-DF2_zero_point_change_to_the_top_eV": -0.04, "rev-vdW-DF2_prefactor_over_the_top_at_300_°C_per_s": "5.9e+13", "log10_rate_constant_per_s": {"rev-vdW-DF2": [-7.6, -3.8, -1.1], "r²SCAN+rVV10": [-10.2, -5.9, -2.9], "optB88-vdW": [-6.8, -3.1, -0.5], "RPBE": [-5.8, -2.3, 0.1], "range": [4.4, 3.6, 3.0], "range_without_RPBE": [3.4, 2.8, 2.4]}}, "from_the_gas": {"about": "Of an ideal gas that is trapped at every collision, and then either leaves or takes this step, on 15 sites a nm². It assumes a free way to where the path begins, which may be a ready hole in the layer, so the real chance may be orders of magnitude lower.", "collisions_per_site_and_s_at_10_Pa": [7100.0, 6500.0, 6000.0], "log10_chance_per_collision_if_the_way_in_is_free": {"rev-vdW-DF2": [0.0, 0.0, 0.0], "r²SCAN+rVV10": [0.0, 0.0, 0.0], "optB88-vdW": [0.0, 0.0, 0.0], "RPBE": [-4.5, -4.0, -3.5], "range": [4.5, 4.0, 3.5], "range_without_RPBE": [0.0, 0.0, 0.0]}}}, "in_rev-vdW-DF2": {"apart": {"HI*": "I to 1 Rh", "H*": "H to 3 Rh", "I*": "I to 3 Rh"}, "along_the_path": {"before": {"eV_against_the_top_on_the_structures_mesh": -0.04, "parting_I1–H2_Å": 1.67, "bonded": "I to 1 Rh"}, "top": {"eV_against_the_top_on_the_structures_mesh": 0.0, "parting_I1–H2_Å": 1.67, "bonded": "I to 1 Rh"}, "after": {"eV_against_the_top_on_the_structures_mesh": -1.88, "parting_I1–H2_Å": 4.15, "bonded": "I to 3 Rh; H to 3 Rh"}}, "at_the_top": {"bonds_to_the_slab_Å": {"I1–Rh(s)": [2.64]}, "own_bonds_Å": {"I1–H2": 1.67}, "bader_charge_e": 0.15, "bader_charges_e": {"I1": 0.2, "H2": -0.04}, "work_function_eV": {"the_layer_alone": 4.37, "with_it": 4.22}, "wavenumbers_cm-1": "255i 25 56 91 156 1863", "to_the_nearest_spectators_Å": ["H2–H(l) 2.26", "I1–H(l) 3.63", "I1–H(l) 3.75"], "structure_Å": "I1 0.00 0.00 2.55; H2 -0.78 1.48 2.49; Rh(s) 0.12 -0.10 -0.09; H(l) -1.75 3.43 3.09; H(l) -3.63 0.17 2.55; H(l) 2.24 3.00 2.56"}}, "notes": ["On the clean face's lowest proposed path DFT found no saddle, as it only falls towards the products, so there is no top to compare.", "Some of the clean face's values are from a cell of another width.", "In RPBE the reactant lies above the free molecule at this structure, so barriers and rates from that state mean little there."], "doubts": ["The barrier to getting through the layer from the gas has no estimate here, and may be what limits this step.", "Some of these results are doubtful; see the notes after them."], "notes_on_the_results": {"doubts": ["In rev-vdW-DF2 1 of 2 starts of HI* on the clean face didn't stay as they were. The lowest of those became H* + I*, 1.99 eV below the given state, which may be short-lived."]}, "run_times": ["a search for a fragment's layers with the learned potential PET-MAD (226 atoms): 5,466 s on 16 vCPUs (AMD EPYC).", "anneals by molecular dynamics, and relaxations with a learned potential, and not DFT (142 atoms): 129 s on one shared H100.", "relaxations with a learned potential, and not DFT (142 atoms): 2 s on one shared H100.", "rev-vdW-DF2 relaxation of a slab in our DFT code, 5 runs (142 atoms): 173 to 399 s each on 16 vCPUs (AMD EPYC).", "a run of our DFT code that needed more memory, 2 runs (142 to 144 atoms): 351 to 953 s each on 16 vCPUs (AMD EPYC, Intel Xeon).", "rev-vdW-DF2 single point on a slab in our DFT code, with a search for lower electronic states, 2 runs (142 to 144 atoms): 484 to 687 s each on 32 vCPUs (AMD EPYC, Intel Xeon).", "a search for a fragment's poses with the learned potential PET-MAD (102 atoms): 265 s on 16 vCPUs (Intel Xeon).", "a search for a step's saddles with the learned potential PET-MAD, 2 runs (102 to 144 atoms): 2,678 to 6,984 s each on 16 vCPUs (Intel Xeon).", "a search for a fragment's poses among spectators with the learned potential PET-MAD (144 atoms): 1,043 s on 16 vCPUs (AMD EPYC).", "rev-vdW-DF2 search for a saddle and its ends in our DFT code, with the learned potential PET-MAD choosing the steps (144 atoms): 2,112 s on 16 vCPUs (AMD EPYC).", "rev-vdW-DF2 single point on a slab in our DFT code, with a search for lower electronic states, 2 runs (142 atoms): 87 to 978 s each on 16 vCPUs (AMD EPYC).", "r²SCAN+rVV10 single point on a slab in our DFT code, with a search for lower electronic states, 2 runs (142 to 144 atoms): 516 to 850 s each on 16 vCPUs (AMD EPYC, Intel Xeon).", "optB88-vdW single point on a slab in our DFT code, with a search for lower electronic states, 2 runs (142 to 144 atoms): 153 to 445 s each on 16 vCPUs (AMD EPYC, Intel Xeon).", "RPBE single point on a slab in our DFT code, with a search for lower electronic states, 2 runs (142 to 144 atoms): 143 to 341 s each on 16 vCPUs (AMD EPYC, Intel Xeon).", "rev-vdW-DF2 force constants of an adsorbate by finite differences in our DFT code (144 atoms): 448 s on 16 vCPUs (AMD EPYC)."]}